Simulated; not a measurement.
{"formula": "C14H40N12O12Pt2", "space_group": "P-1", "property": "electric field gradients and quadrupole couplings", "method": {"name": "r²SCAN+rVV10", "program": "dft", "known_error": "In our tests on 74 crystals, 83 quadrupole couplings of various elements lay typically 10% from the measured ones, and within 25% four times in five, though small ones can be far off."}, "notes": ["The gradients are for atoms at rest. Vzz is the tensor's principal value of largest size. A coupling is the size of eQVzz/h, for the isotope's tabulated quadrupole moment Q (Stone, IAEA, INDC(NDS)-0833, 2021). A site's number counts its element's sites in the structure's order.", "Spin–orbit coupling is left out, which can move the gradients at and beside Pt. In our tests it moved some heavy elements' by next to nothing, and Bi's in Bi₂Se₃ by over half.", "Our tests had no ²H, and no ¹⁴N in a molecule. Where water or a CH₃, NH₃ or NH₄ group turns, a measured coupling is an average, and can be far smaller.", "The remaining notes are on the crystal's structure and ground state.", "In a crystal of molecules, the gap in r²SCAN+rVV10 was typically 35 to 45% narrower than by G₀W₀ in our tests.", "With spin–orbit coupling a gap in r²SCAN+rVV10 is usually too narrow, so it needn't be nearer the real one than the gap without."], "caution": "Some of these results are doubtful; see the notes after them.", "structure": {"cell": {"a": 8.239, "b": 8.635, "c": 11.265, "alpha": 72.9, "beta": 72.22, "gamma": 61.63}, "sites": [["Pt", "2i", 0.0216, 0.3628, 0.2189], ["C", "2i", 0.0616, 0.1984, 0.0178], ["C", "2i", 0.2241, 0.069, 0.084], ["C", "2i", 0.3272, 0.4869, 0.5798], ["C", "2i", 0.3752, 0.0802, 0.2445], ["C", "2i", 0.377, 0.2227, 0.2962], ["C", "2i", 0.3705, 0.6402, 0.578], ["C", "2i", 0.5081, 0.3222, 0.549], ["O", "2i", 0.0869, 0.2681, 0.6033], ["O", "2i", -0.0174, 0.0712, 0.6233], ["O", "2i", 0.1593, 0.0301, 0.7494], ["O", "2i", 0.3235, 0.6305, 0.1997], ["O", "2i", 0.3663, 0.6997, 0.9944], ["O", "2i", 0.4208, 0.3429, 0.9094], ["N", "2i", 0.0948, 0.6986, 0.8874], ["N", "2i", 0.075, 0.1212, 0.659], ["N", "2i", 0.1801, 0.3608, 0.3294], ["N", "2i", 0.2227, 0.4385, 0.7069], ["N", "2i", 0.2664, 0.1758, 0.142], ["N", "2i", 0.4204, 0.6611, 0.0951], ["H", "2i", -0.0152, 0.8699, 1.0231], ["H", "2i", 0.1003, 0.2949, 0.9419], ["H", "2i", 0.1253, 0.3288, 0.4236], ["H", "2i", 0.1845, 0.9732, 0.1598], ["H", "2i", 0.1817, 0.4822, 0.316], ["H", "2i", 0.1517, 0.7838, 0.828], ["H", "2i", 0.1984, 0.5956, 0.9312], ["H", "2i", 0.1896, 0.3409, 0.7005], ["H", "2i", 0.2365, 0.5297, 0.5118], ["H", "2i", 0.2394, 0.7599, 0.5944], ["H", "2i", 0.3024, 0.0056, 0.3157], ["H", "2i", 0.3474, -0.0028, 0.0171], ["H", "2i", 0.335, 0.2428, 0.0699], ["H", "2i", 0.313, 0.3854, 0.7688], ["H", "2i", 0.4434, 0.1635, 0.3788], ["H", "2i", 0.4115, 0.7203, 0.3766], ["H", "2i", 0.4563, 0.2897, 0.2234], ["H", "2i", 0.4735, 0.2131, 0.5521], ["H", "2i", 0.4448, 0.6014, 0.6552], ["H", "2i", 0.5194, -0.0121, 0.2097]], "relaxed_in": "r²SCAN+rVV10", "starting_structure": "a measured one from the Crystallography Open Database"}, "values": {"sites": {"Pt": {"Vzz_1e21_V_per_m2": null}, "C1": {"Vzz_1e21_V_per_m2": 3.11, "asymmetry": 0.33}, "C2": {"Vzz_1e21_V_per_m2": 3.12, "asymmetry": 0.29}, "C3": {"Vzz_1e21_V_per_m2": 2.9, "asymmetry": 0.08}, "C4": {"Vzz_1e21_V_per_m2": 3.04, "asymmetry": 0.27}, "C5": {"Vzz_1e21_V_per_m2": 3.17, "asymmetry": 0.34}, "C6": {"Vzz_1e21_V_per_m2": -0.75, "asymmetry": 0.39}, "C7": {"Vzz_1e21_V_per_m2": -0.45, "asymmetry": 0.54}, "O1": {"Vzz_1e21_V_per_m2": 22.2, "asymmetry": 0.69, "isotope": "17O", "quadrupole_coupling_size_MHz": 13.8, "highest_NQR_line_MHz": 3.83}, "O2": {"Vzz_1e21_V_per_m2": -21.0, "asymmetry": 0.97, "isotope": "17O", "quadrupole_coupling_size_MHz": 13.0, "highest_NQR_line_MHz": 3.46}, "O3": {"Vzz_1e21_V_per_m2": 21.6, "asymmetry": 0.83, "isotope": "17O", "quadrupole_coupling_size_MHz": 13.4, "highest_NQR_line_MHz": 3.64}, "O4": {"Vzz_1e21_V_per_m2": 21.1, "asymmetry": 0.97, "isotope": "17O", "quadrupole_coupling_size_MHz": 13.1, "highest_NQR_line_MHz": 3.48}, "O5": {"Vzz_1e21_V_per_m2": 21.1, "asymmetry": 0.96, "isotope": "17O", "quadrupole_coupling_size_MHz": 13.0, "highest_NQR_line_MHz": 3.47}, "O6": {"Vzz_1e21_V_per_m2": 22.2, "asymmetry": 0.65, "isotope": "17O", "quadrupole_coupling_size_MHz": 13.7, "highest_NQR_line_MHz": 3.85}, "N1": {"Vzz_1e21_V_per_m2": -3.31, "asymmetry": 0.86, "Vzz_axis": "at 64° to the line to its nearest atom, an H", "isotope": "14N", "quadrupole_coupling_size_MHz": 1.63, "highest_NQR_line_MHz": 1.58}, "N2": {"Vzz_1e21_V_per_m2": 0.43, "asymmetry": 0.27, "Vzz_axis": "at 75° to its shortest bond (to O)", "isotope": "14N", "quadrupole_coupling_size_MHz": 0.211, "highest_NQR_line_MHz": 0.173}, "N3": {"Vzz_1e21_V_per_m2": 3.43, "asymmetry": 0.99, "isotope": "14N", "quadrupole_coupling_size_MHz": 1.69, "highest_NQR_line_MHz": 1.69}, "N4": {"Vzz_1e21_V_per_m2": -2.95, "asymmetry": 0.96, "Vzz_axis": "at 63° to the line to its nearest atom, an H", "isotope": "14N", "quadrupole_coupling_size_MHz": 1.46, "highest_NQR_line_MHz": 1.45}, "N5": {"Vzz_1e21_V_per_m2": -4.2, "asymmetry": 0.74, "Vzz_axis": "at 56° to the line to its nearest atom, an H", "isotope": "14N", "quadrupole_coupling_size_MHz": 2.08, "highest_NQR_line_MHz": 1.94}, "N6": {"Vzz_1e21_V_per_m2": 0.51, "asymmetry": 0.19, "Vzz_axis": "towards a neighbouring O", "isotope": "14N", "quadrupole_coupling_size_MHz": 0.254, "highest_NQR_line_MHz": 0.203}, "H1": {"Vzz_1e21_V_per_m2": 2.72, "asymmetry": 0.04, "isotope": "2H", "quadrupole_coupling_size_MHz": 0.188, "highest_NQR_line_MHz": 0.143}, "H2": {"Vzz_1e21_V_per_m2": 2.69, "asymmetry": 0.05, "isotope": "2H", "quadrupole_coupling_size_MHz": 0.186, "highest_NQR_line_MHz": 0.142}, "H3": {"Vzz_1e21_V_per_m2": 2.87, "asymmetry": 0.08, "isotope": "2H", "quadrupole_coupling_size_MHz": 0.198, "highest_NQR_line_MHz": 0.153}, "H4": {"Vzz_1e21_V_per_m2": 2.62, "asymmetry": 0.05, "isotope": "2H", "quadrupole_coupling_size_MHz": 0.181, "highest_NQR_line_MHz": 0.138}, "H5": {"Vzz_1e21_V_per_m2": 3.28, "asymmetry": 0.06, "isotope": "2H", "quadrupole_coupling_size_MHz": 0.227, "highest_NQR_line_MHz": 0.173}, "H6": {"Vzz_1e21_V_per_m2": 3.01, "asymmetry": 0.06, "isotope": "2H", "quadrupole_coupling_size_MHz": 0.208, "highest_NQR_line_MHz": 0.159}, "H7": {"Vzz_1e21_V_per_m2": 3.26, "asymmetry": 0.08, "isotope": "2H", "quadrupole_coupling_size_MHz": 0.225, "highest_NQR_line_MHz": 0.173}, "H8": {"Vzz_1e21_V_per_m2": 2.95, "asymmetry": 0.05, "isotope": "2H", "quadrupole_coupling_size_MHz": 0.204, "highest_NQR_line_MHz": 0.155}, "H9": {"Vzz_1e21_V_per_m2": 2.61, "asymmetry": 0.06, "isotope": "2H", "quadrupole_coupling_size_MHz": 0.181, "highest_NQR_line_MHz": 0.138}, "H10": {"Vzz_1e21_V_per_m2": 2.63, "asymmetry": 0.02, "isotope": "2H", "quadrupole_coupling_size_MHz": 0.182, "highest_NQR_line_MHz": 0.137}, "H11": {"Vzz_1e21_V_per_m2": 2.65, "asymmetry": 0.05, "isotope": "2H", "quadrupole_coupling_size_MHz": 0.183, "highest_NQR_line_MHz": 0.14}, "H12": {"Vzz_1e21_V_per_m2": 2.74, "asymmetry": 0.04, "isotope": "2H", "quadrupole_coupling_size_MHz": 0.189, "highest_NQR_line_MHz": 0.144}, "H13": {"Vzz_1e21_V_per_m2": 2.68, "asymmetry": 0.09, "isotope": "2H", "quadrupole_coupling_size_MHz": 0.185, "highest_NQR_line_MHz": 0.143}, "H14": {"Vzz_1e21_V_per_m2": 2.94, "asymmetry": 0.07, "isotope": "2H", "quadrupole_coupling_size_MHz": 0.203, "highest_NQR_line_MHz": 0.156}, "H15": {"Vzz_1e21_V_per_m2": 2.75, "asymmetry": 0.05, "isotope": "2H", "quadrupole_coupling_size_MHz": 0.19, "highest_NQR_line_MHz": 0.145}, "H16": {"Vzz_1e21_V_per_m2": 2.61, "asymmetry": 0.01, "isotope": "2H", "quadrupole_coupling_size_MHz": 0.181, "highest_NQR_line_MHz": 0.136}, "H17": {"Vzz_1e21_V_per_m2": 2.66, "asymmetry": 0.04, "isotope": "2H", "quadrupole_coupling_size_MHz": 0.184, "highest_NQR_line_MHz": 0.14}, "H18": {"Vzz_1e21_V_per_m2": 2.74, "asymmetry": 0.02, "isotope": "2H", "quadrupole_coupling_size_MHz": 0.189, "highest_NQR_line_MHz": 0.143}, "H19": {"Vzz_1e21_V_per_m2": 2.66, "asymmetry": 0.03, "isotope": "2H", "quadrupole_coupling_size_MHz": 0.184, "highest_NQR_line_MHz": 0.139}, "H20": {"Vzz_1e21_V_per_m2": 2.66, "asymmetry": 0.06, "isotope": "2H", "quadrupole_coupling_size_MHz": 0.184, "highest_NQR_line_MHz": 0.141}}}, "ground_state": {"method": "r²SCAN+rVV10", "program": "dft", "energy_above_hull_meV_per_atom": 324, "magnetic_order": "none"}, "notes_on_the_results": {"notes": ["In 10²¹ V/m², Vzz comes out as +25.6 (asymmetry 0.08) at Pt. That isn't given as a value, since it's what is left of large parts that cancel, on which our codes have disagreed.", "By Löwdin's projections, N1's p orbital along the axis of Vzz holds 1.53 electrons, and the two across it 1.31 each on average; N3's p orbital along the axis of Vzz holds 1.24 electrons, and the two across it 1.46 each on average; N5's p orbital along the axis of Vzz holds 1.51 electrons, and the two across it 1.25 each on average. These counts move charge from anions to cations, so they compare only between sites with like neighbours, and to about 0.03 electron. In our tests such counts followed large changes of a gradient, but not always those of about 10%.", "Where the asymmetry is near 1, Vzz's sign and axis say little.", "The remaining notes are on the crystal's structure and ground state.", "The crystal's relaxation moved far from the starting structure.", "Its volume ends 7% smaller than in the measured structure from which it began. The calculation leaves out thermal and zero-point expansion.", "The ground state's band edges weren't searched for again with spin–orbit coupling, so its gap with that may be too wide."]}, "run_times": {"this_property": ["r²SCAN+rVV10 single point with electric field gradients (80 atoms, 75 k-points): 61 s on 16 vCPUs (Intel Xeon).", "r²SCAN+rVV10 single point (80 atoms, 75 k-points): 2.4 min on 16 vCPUs (Intel Xeon).", "Together these used 54 vCPU-minutes."]}}